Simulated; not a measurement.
{"formula": "Mg2SnGeN4", "space_group": "Pmn2_1", "property": "point defect", "of": {"defect": "Li on Mg's site"}, "method": {"name": "r²SCAN supercell at one k-point, searched from several starting structures in PBEsol, corrected for its size, and set against HSE06's band edges", "program": "VASP 6.6.1, with our DFT code for the band edges and the permittivity, and pydefect 0.10.1 for the correction", "known_error": "Twenty-four acceptors' levels were 0.26 eV from measured ones on average, and mostly too deep, and localised holes were up to 0.8 eV too deep; formation energies were 0.5 eV off for Schottky and Frenkel pairs, nearly all in halides, and a like calculation of neutral oxygen vacancies was 0.8 eV off."}, "notes": ["Charges from +3 to −1 were calculated, in a supercell of 64 atoms whose images lie 10.3 Å apart. There, at one mean-value k-point, away from Γ, VASP relaxed 16 defect structures with PBEsol, and then, with r²SCAN, the best at each charge that the defect held. A relaxation stops, often at its first step in the second functional, once it is predicted to gain under 4 meV more in the first or 8 meV in the second, and that gain is counted. One that runs out of steps may have up to 50 meV left. The size correction (after Kumagai and Oba) uses a static permittivity of 7.9 to 9.9 by axis.", "The remaining notes are on the crystal's structure and ground state.", "The gap in r²SCAN is typically 20 to 30% too narrow, by our tests."], "caution": "Some of these results are doubtful; see the notes after them.", "structure": {"cell": {"a": 6.532, "b": 5.856, "c": 5.329}, "sites": [["Mg", "4b", 0.249, 0.1658, 0], ["Sn", "2a", 0, 0.3462, 0.4962], ["Ge", "2a", 0, 0.6665, 0.9935], ["N", "2a", 0, 0.364, 0.1066], ["N", "2a", 0, 0.6693, 0.6445], ["N", "4b", 0.2337, 0.824, 0.1063]], "relaxed_in": "r²SCAN", "starting_structure": "a calculated one from the Alexandria database"}, "values": {"host_band_gap_eV": 2.73, "stable_charges": [0, -1], "further_charges_may_be_stable": true, "transition_levels": [{"charges": "0/-1", "above_valence_band_eV": 1.04, "below_conduction_band_eV": 1.69, "kind": "hole localised at the defect"}], "formation_energy_with_fermi_level_at_valence_band_top_eV": {"+1": 2.55, "0": 2.18, "-1": 3.22}, "formation_energy_with_fermi_level_in_mid_gap_eV": 1.85, "growth_for_these_energies": {"chemical_potentials_from_elements_at_0_K_eV": {"Li": -0.72, "Mg": -1.3}, "in_equilibrium_with": ["the phases into which the crystal would decompose, in its place", "elemental Sn", "solid MgGeN₂ from the Materials Project", "solid MgSnN₂ from the Materials Project", "solid Mg₃N₂ from the Materials Project", "solid Li₅GeN₃ from our own calculations"]}, "unpaired_electrons": {"0": 1, "-1": 0}, "capture_of_a_carrier": {"charge_before": 0, "captures": "electron", "zero_phonon_line_eV": 1.69, "relaxation_energy_eV": 0.56, "mean_phonon_energy_meV": 56, "huang_rhys_factor": 9.9, "classical_barrier_to_nonradiative_capture_eV": 0.58, "emission_peak_if_radiative_eV": 1.14, "emission_width_at_300_K_eV": 0.47}}, "ground_state": {"method": "r²SCAN", "program": "our DFT code", "energy_above_hull_meV_per_atom": 19, "magnetic_order": "none"}, "notes_on_the_results": {"notes": ["Aligned by the mean electrostatic potential, HSE06's valence-band top lies 0.59 eV below r²SCAN's, and its conduction-band bottom 0.17 eV above r²SCAN's, whose gap is 1.97 eV with the supercell's settings. These values leave out spin–orbit coupling, which hardly changes the ground state's gap. Unless it is said below, a deep level stays put while those edges move, so its depth changes by that edge's shift.", "At the level (0/−1) the hole is localised on a single N (one with 1 Ge, 1 Li, 1 Mg and 1 Sn neighbours). Its energy is taken from the orbital that it empties, in the distorted cell with that orbital filled, since r²SCAN would spread it out, and moves with the valence-band top from r²SCAN to HSE06. It isn't known whether the defect can turn positive, since no starting structure put a second hole into the first one's distortion.", "At a charge of −1, it has 4 N at 2.03 to 2.11 Å, where Mg had 4 N at 2.05 to 2.10 Å. At a charge of 0 the defect has the localised hole. 55% of its orbital is on one N, with 20% in all on two more N nearby. The first N's bond to Ge, of 1.86 Å, lengthens by 0.04 Å, its bond to Mg, of 2.05 Å, lengthens by 0.05 Å, its bond to Sn, of 2.05 Å, lengthens by 0.05 Å, and its bond to Li, of 2.07 Å, lengthens by 0.26 Å.", "At a charge of +1 it or the atoms near it can rearrange, but the best such structure that was found misses being stable by 0.37 eV where it comes nearest: it has 4 N at 1.96 to 2.00 Å, where Mg had 4 N at 2.05 to 2.10 Å, and lies 0.4 Å off the site, and 2 N atoms have moved 0.9 Å off their sites, and two N have formed a bond of 1.56 Å.", "By these energies the crystal can't form from N₂ at 1000 K and 1 bar (−1.03 eV for N), so, of the growths that its competing phases allow, the one that needs the least of that gas is taken, whether or not it is the best. These energies put the crystal 19 meV per atom above its competing phases of other formulas, which is within the functional's error, so it is taken as level with them, which narrows the chemical potentials' range or fixes them.", "At a charge of 0 the defect can capture an electron from the conduction-band bottom, which frees 1.69 eV. The atoms then move, by 1.7 amu^½ Å in mass-weighted distance, and give 0.56 eV to phonons, so the emission peaks at 1.14 eV. Of that relaxation, 0.17 eV is the correction for the cell's size, mostly for the ions' polarisation beyond it. The motion and its forces are only those within the cell. By the forces that set off that motion, the phonons' mean energy is 56 meV, and so the Huang–Rhys factor is 9.9. That makes the band 0.42 eV wide at half its height in the cold, and 0.47 eV at 300 K. The two states' parabolas cross 0.58 eV up, which is the classical barrier to capture without light. Any error in HSE06's gap passes into these energies. Stiff modes rule the phonons' mean energy, so the Huang–Rhys factor is a lower bound. In our tests in GaN, this method's emission peaks were 0.15 to 0.9 eV too low.", "These further numbers aren't settled. A state at a charge of +2 isn't counted, since this method can't put a further, loosely held hole on the same footing as the trapped first one. If it is counted, then by r²SCAN's own states, at +3, +2, +1, 0 and −1, without the trapped one, (+2/0) lies 0.37 eV above the valence-band top. A carrier in a wide orbital is counted from its band edge there, and moves with it from r²SCAN to HSE06. The energy of so spread a hole depends on the cell. At its one k-point, the perfect crystal's highest filled level lies 0.03 eV below the valence-band top.", "By this method a hole also traps itself in the perfect crystal, by perhaps 0.19 eV, so no more than the rest of its depth binds it to the defect.", "Only the nearest neighbours are listed, so longer bonds may be left out. HSE06 often makes so wide a gap too narrow, by a few tenths of an eV or, in the widest, by over 2 eV, so levels may lie further from one edge or both than is given, and one just inside the true gap may be missed. The edges' error also passes into the formation energies of charged states, and of those with a shallow or localised carrier."]}, "run_times": {"this_property": ["Our DFT code, r²SCAN single point (16 atoms, 48 k-points): 11 s on 4 vCPUs (AMD EPYC).", "Our DFT code, HSE06 single point with band energies (16 atoms, 54 k-points, bands at 2 k-points): 1.7 min on 16 vCPUs (AMD EPYC).", "Our DFT code, r²SCAN single point with band energies (16 atoms, 108 k-points, bands at 4 k-points): 14 s on 4 vCPUs (AMD EPYC).", "Our DFT code, r²SCAN DFPT Γ-point phonons, permittivity and Born charges with their ground state (16 atoms, 72 k-points, further k-points of its own for the field's response): 74 s on 16 vCPUs (AMD EPYC).", "pydefect, finite-size charge corrections, 24 runs: 2 to 3 s each on 4 vCPUs (Intel Xeon), summing to 57 s.", "Its runs, timed or not, include those on the perfect crystal, and any on an element, but not those behind its hull of competing phases."]}}